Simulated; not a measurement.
{"material": "amorphous SiO₂/largely crystalline HfO₂ with an oxide layer of 75% Mg and 25% Li", "family": "dipole layers between amorphous silica and largely crystalline hafnia", "design": {"dopant": "Mg", "codopant": "Li", "share": 25}, "added_cations_1e14_per_cm2": {"Li": 1.81, "Mg": 5.44}, "method": "Learned potentials made this structure. NEP89 quenched the two films, and PET-MAD relaxed them, and then, with every mass set to 25 u, melted the middle of the stack at 5000 K, held it at 3200 K for 4.5 ps, cooled it to 1400 K in 9 ps and then to 100 K, and relaxed it. r²SCAN at 500 eV (PAW, Γ point, dipole correction) then relaxed it for up to 12 steps, towards 0.12 eV/Å. Atoms tagged 0 stayed where the potentials put them, and those tagged 2 moved as one body. The undoped stacks' and crystalline oxides' values were calculated beforehand in the DFT code, with the same PAW files. A threshold shift is the vacuum step of a blank, which is the same stack with a layer of HfO₂, less this stack's.", "check_against_measurements": "This method missed its check: for six elements, differences between mean shifts were 0.32 V off, where 0.25 was allowed and predicting no change gives 0.44. That supports a large change's direction, and not its size. The other quantities are unchecked. No measured shift was compared for Li.", "limits": "There is no silicon channel, gate metal or fixed charge, and the layer was put at the interface by hand. The potentials have no explicit long-range electrostatics. PET-MAD's energies favour large dipoles more than r²SCAN's do, so it probably exaggerates differences between layers. The slab's free faces can set its gap. The melt's height is fixed by an assumed volume for each oxide, which the added thickness mostly repeats.", "note": "This is one small glass. Its step scatters from glass to glass by 0.6 to 1.2 V, depending on the layer, so only the mean of many is a prediction. A state's shares are as the DFT code divides it among the atoms, and another division would give other shares.", "zero_of_the_shifts": "The blank only adds HfO₂ to HfO₂, which should shift nothing, yet its vacuum step lies 0.26 ± 0.05 V from that of the stack with no layer, for an unknown cause. So the zero of these shifts is unsure by about that much, and those from the blank were mostly more negative than the measured ones.", "threshold_shift_of_all_cells_V": {"mean": -0.521, "standard_error": 0.086, "cells": 126, "mean_from_the_stack_with_no_layer": -0.262}, "r2SCAN": {"vacuum_step_hafnia_less_silica_eV": -1.027, "slab_gap_eV": 4.256, "highest_filled_state_shares": {"O": 0.95, "Si": 0.0, "Hf": 0.04, "Mg": 0.01, "Li": 0.0}, "lowest_empty_state_shares": {"O": 0.39, "Si": 0.0, "Hf": 0.61, "Mg": 0.0, "Li": 0.0}, "threshold_shift_V": -0.596, "largest_force_left_eV_per_angstrom": 0.217, "dopants": {"Li": {"effective_coordination_number": 3.85, "oxygen_bond_angstrom": 1.976, "share_of_its_oxygens_on_Si": 0.38, "share_of_its_oxygens_on_Hf": 0.75}, "Mg": {"effective_coordination_number": 4.11, "oxygen_bond_angstrom": 2.011, "share_of_its_oxygens_on_Si": 0.44, "share_of_its_oxygens_on_Hf": 0.84}}, "Si_O_Si_bridges": 42, "oxygens_on_one_Si": 12, "O_O_bonds": 0}, "structure_from_the_learned_potentials": {"cell_angstrom": [10.5, 10.5, 28.0], "elements": "O Si O Si O O O Si Si Si Si O O O O O O O Si O O O O O O O O Si Si O O O Si Si Si Si O O O O O Si O Si Si O O Si O O O Si Si Si O O Si O O O O O O O O O O Si Si O O Si O O O O Hf O Hf O Hf O O O O O O O Hf O O O O Hf O Hf Hf Hf Hf Hf O O O O O O O O Hf Hf O O O O O O O O Hf Hf O O Hf O Hf O O Hf O Hf O Hf O O Hf O Hf O Hf Hf O Hf O O Mg Li O O O Mg Mg O O Mg Li O O Mg Mg", "tags": "111000110111011110001100110111010010110011110001111000000001000001000001122112111111121221121221221122221211112111222112122222222112112122121122111111111111111", "positions_angstrom": [[0.294, 6.154, 11.756], [5.535, 1.312, 15.293], [7.134, 2.448, 10.459], [8.991, 2.382, 6.504], [5.299, 9.043, 7.403], [9.316, 6.219, 5.418], [6.949, 1.888, 15.741], [9.202, 0.527, 11.566], [4.609, 7.704, 7.986], [2.058, 3.284, 11.318], [7.672, 2.953, 11.973], [1.92, 10.048, 10.389], [9.418, 9.768, 7.765], [2.712, 10.451, 13.019], [7.033, 5.266, 9.72], [2.835, 3.435, 12.746], [4.353, 5.391, 9.426], [3.86, 3.095, 8.291], [1.38, 1.75, 6.863], [6.755, 5.609, 5.41], [2.674, 1.888, 10.765], [4.418, 8.005, 9.553], [10.026, 8.776, 5.417], [5.055, 3.831, 6.151], [5.136, 4.313, 11.498], [9.021, 0.876, 9.962], [8.08, 2.36, 7.858], [4.744, 8.004, 11.126], [10.002, 4.791, 11.262], [0.943, 8.543, 12.356], [10.437, 7.407, 7.616], [5.509, 9.249, 11.782], [5.292, 5.45, 6.084], [2.692, 6.386, 6.435], [2.587, 0.786, 9.561], [8.342, 5.941, 9.044], [5.848, 6.795, 11.27], [9.642, 5.312, 9.764], [0.071, 2.704, 6.776], [8.96, 0.892, 5.799], [2.177, 4.33, 10.09], [1.548, 10.018, 11.98], [8.582, 4.324, 11.898], [10.19, 7.725, 11.697], [9.948, 10.167, 6.267], [8.339, 5.241, 7.603], [8.464, 3.611, 5.585], [7.677, 1.484, 9.21], [8.497, 9.673, 11.894], [0.265, 0.537, 12.186], [4.405, 2.367, 14.694], [4.161, 2.634, 6.769], [5.199, 0.071, 7.918], [8.218, 5.172, 5.984], [0.951, 0.298, 6.265], [2.693, 2.35, 6.097], [10.4, 7.28, 5.985], [2.547, 5.174, 7.528], [3.906, 0.121, 8.896], [10.183, 8.318, 10.152], [8.208, 7.57, 8.884], [5.4, 6.366, 7.451], [3.919, 6.022, 5.401], [6.625, 0.3, 8.626], [1.715, 1.569, 8.426], [6.619, 3.164, 13.164], [4.995, 1.237, 6.792], [9.597, 8.398, 8.615], [3.162, 4.442, 8.856], [3.12, 7.67, 7.329], [1.366, 6.71, 5.583], [5.611, 5.398, 10.447], [5.188, 6.238, 19.066], [1.709, 9.697, 22.595], [1.71, 6.199, 22.599], [2.182, 0.645, 17.63], [4.357, 4.588, 18.242], [1.707, 2.697, 22.596], [4.373, 9.008, 13.71], [10.467, 9.728, 18.897], [3.939, 1.164, 18.434], [10.261, 7.804, 16.967], [5.329, 2.695, 18.853], [5.776, 4.706, 16.85], [8.212, 2.778, 18.298], [4.114, 4.45, 20.586], [6.057, 7.836, 14.085], [9.364, 4.455, 20.585], [2.86, 7.948, 22.171], [5.649, 7.92, 16.965], [4.94, 9.744, 18.882], [9.367, 7.947, 20.586], [1.11, 6.525, 14.649], [2.856, 0.948, 22.168], [6.635, 0.95, 20.782], [9.976, 7.515, 14.87], [0.274, 9.697, 21.066], [5.525, 6.199, 21.07], [4.132, 7.83, 18.37], [6.251, 6.555, 15.624], [9.36, 0.954, 20.583], [1.389, 4.45, 20.781], [9.4, 9.701, 22.534], [9.398, 2.702, 22.536], [8.194, 6.675, 15.448], [9.402, 6.199, 22.541], [0.147, 2.554, 18.956], [7.987, 9.697, 18.152], [0.946, 9.584, 17.1], [9.032, 7.764, 18.518], [6.639, 4.45, 20.78], [2.997, 3.043, 17.814], [3.225, 6.024, 17.362], [1.246, 2.018, 15.102], [4.11, 0.949, 20.586], [6.961, 6.199, 22.599], [4.151, 9.7, 22.543], [3.366, 8.309, 15.165], [9.415, 4.515, 18.461], [8.106, 0.95, 22.167], [2.303, 8.397, 17.914], [4.151, 6.197, 22.539], [8.11, 7.948, 22.17], [1.394, 7.948, 20.78], [2.856, 4.447, 22.17], [6.958, 2.701, 22.597], [6.641, 7.948, 20.782], [5.521, 2.7, 21.069], [6.96, 9.698, 22.596], [9.086, 0.949, 18.507], [4.979, 0.745, 16.776], [5.522, 9.698, 21.07], [0.041, 6.233, 19.033], [4.631, 5.536, 14.548], [0.271, 2.7, 21.066], [5.496, 0.044, 14.34], [8.108, 4.45, 22.169], [1.385, 0.948, 20.779], [1.158, 2.538, 17.053], [0.273, 6.2, 21.07], [0.178, 4.281, 16.968], [4.808, 3.952, 13.399], [4.116, 7.955, 20.588], [4.148, 2.699, 22.538], [2.695, 1.74, 13.902], [1.322, 6.565, 17.712], [3.53, 7.739, 12.168], [0.114, 9.464, 15.114], [9.084, 7.52, 12.891], [7.213, 8.403, 12.543], [10.244, 0.842, 14.707], [10.143, 0.956, 16.822], [0.457, 3.497, 11.56], [2.932, 6.455, 15.406], [1.923, 6.915, 12.812], [8.654, 1.753, 12.5], [8.113, 6.06, 18.243], [6.228, 9.749, 17.334], [6.667, 3.03, 17.247]]}, "structure_after_r2SCAN": {"cell_angstrom": [10.5, 10.5, 28.0], "elements": "O Si O Si O O O Si Si Si Si O O O O O O O Si O O O O O O O O Si Si O O O Si Si Si Si O O O O O Si O Si Si O O Si O O O Si Si Si O O Si O O O O O O O O O O Si Si O O Si O O O O Hf O Hf O Hf O O O O O O O Hf O O O O Hf O Hf Hf Hf Hf Hf O O O O O O O O Hf Hf O O O O O O O O Hf Hf O O Hf O Hf O O Hf O Hf O Hf O O Hf O Hf O Hf Hf O Hf O O Mg Li O O O Mg Mg O O Mg Li O O Mg Mg", "tags": "111000110111011110001100110111010010110011110001111000000001000001000001122112111111121221121221221122221211112111222112122222222112112122121122111111111111111", "positions_angstrom": [[0.354, 6.033, 11.679], [5.468, 1.192, 15.114], [7.164, 2.444, 10.45], [8.991, 2.382, 6.504], [5.299, 9.043, 7.403], [9.316, 6.219, 5.418], [6.856, 1.848, 15.48], [9.078, 0.46, 11.581], [4.609, 7.704, 7.986], [1.999, 3.229, 11.25], [7.688, 2.951, 11.966], [1.892, 10.006, 10.358], [9.418, 9.768, 7.765], [2.623, 10.33, 13.0], [7.029, 5.269, 9.719], [2.697, 3.427, 12.696], [4.33, 5.429, 9.393], [3.86, 3.095, 8.291], [1.38, 1.75, 6.863], [6.755, 5.609, 5.41], [2.675, 1.845, 10.754], [4.384, 8.017, 9.543], [10.026, 8.776, 5.417], [5.055, 3.831, 6.151], [5.058, 4.266, 11.393], [8.962, 0.776, 9.969], [8.08, 2.36, 7.858], [4.658, 7.967, 11.12], [9.996, 4.711, 11.199], [0.946, 8.403, 12.288], [10.437, 7.407, 7.616], [5.361, 9.22, 11.824], [5.292, 5.45, 6.084], [2.692, 6.386, 6.435], [2.571, 0.748, 9.552], [8.342, 5.941, 9.044], [5.818, 6.795, 11.229], [9.643, 5.296, 9.727], [0.071, 2.704, 6.776], [8.96, 0.892, 5.799], [2.164, 4.311, 10.07], [1.48, 9.905, 11.942], [8.589, 4.321, 11.881], [10.236, 7.581, 11.587], [9.948, 10.167, 6.267], [8.339, 5.241, 7.603], [8.464, 3.611, 5.585], [7.674, 1.47, 9.202], [8.201, 9.771, 12.045], [0.156, 0.366, 12.132], [4.35, 2.033, 14.266], [4.161, 2.634, 6.769], [5.199, 0.071, 7.918], [8.218, 5.172, 5.984], [0.951, 0.298, 6.265], [2.693, 2.35, 6.097], [10.4, 7.28, 5.985], [2.547, 5.174, 7.528], [3.906, 0.121, 8.896], [10.191, 8.318, 10.128], [8.208, 7.57, 8.884], [5.4, 6.366, 7.451], [3.919, 6.022, 5.401], [6.625, 0.3, 8.626], [1.715, 1.569, 8.426], [6.592, 3.204, 13.092], [4.995, 1.237, 6.792], [9.597, 8.398, 8.615], [3.162, 4.442, 8.856], [3.12, 7.67, 7.329], [1.366, 6.71, 5.583], [5.59, 5.394, 10.414], [4.749, 6.164, 18.79], [1.211, 9.618, 22.307], [1.212, 6.12, 22.311], [1.839, 0.55, 17.275], [3.935, 4.484, 18.035], [1.209, 2.617, 22.308], [4.267, 8.824, 13.741], [10.02, 9.661, 18.628], [3.526, 1.083, 18.178], [9.852, 7.743, 16.714], [4.856, 2.637, 18.684], [5.41, 4.517, 16.679], [7.751, 2.685, 18.096], [3.616, 4.37, 20.298], [5.874, 7.614, 13.984], [8.865, 4.375, 20.297], [2.362, 7.868, 21.883], [5.433, 7.73, 16.779], [4.488, 9.666, 18.493], [8.869, 7.867, 20.298], [0.914, 6.41, 14.48], [2.358, 0.868, 21.88], [6.137, 0.87, 20.494], [9.766, 7.379, 14.664], [-0.224, 9.618, 20.778], [5.026, 6.119, 20.782], [3.736, 7.738, 18.015], [6.112, 6.316, 15.556], [8.862, 0.874, 20.295], [0.891, 4.37, 20.493], [8.902, 9.622, 22.246], [8.9, 2.622, 22.248], [8.017, 6.457, 15.097], [8.904, 6.119, 22.253], [-0.29, 2.454, 18.668], [7.565, 9.629, 17.799], [0.559, 9.515, 16.861], [8.57, 7.716, 18.215], [6.141, 4.371, 20.492], [2.565, 2.964, 17.554], [2.8, 5.9, 17.147], [0.944, 1.965, 14.852], [3.612, 0.869, 20.298], [6.463, 6.119, 22.311], [3.653, 9.62, 22.255], [3.233, 8.115, 15.176], [8.921, 4.44, 18.142], [7.608, 0.87, 21.879], [1.86, 8.294, 17.702], [3.653, 6.117, 22.251], [7.612, 7.869, 21.882], [0.896, 7.869, 20.492], [2.358, 4.367, 21.882], [6.46, 2.621, 22.309], [6.143, 7.868, 20.494], [5.022, 2.621, 20.781], [6.462, 9.618, 22.308], [8.658, 0.875, 18.204], [4.827, 1.022, 16.656], [5.024, 9.618, 20.782], [-0.468, 6.139, 18.74], [4.446, 5.373, 14.413], [-0.227, 2.62, 20.778], [5.515, -0.355, 14.712], [7.61, 4.37, 21.881], [0.887, 0.869, 20.491], [0.736, 2.472, 16.79], [-0.225, 6.12, 20.782], [-0.312, 4.168, 16.673], [4.711, 3.83, 13.264], [3.618, 7.875, 20.3], [3.65, 2.619, 22.25], [2.476, 1.658, 13.775], [0.918, 6.523, 17.49], [3.458, 7.598, 12.137], [-0.135, 9.367, 14.865], [8.998, 7.44, 12.61], [7.089, 8.268, 12.474], [9.916, 0.784, 14.436], [9.763, 0.876, 16.538], [0.384, 3.361, 11.395], [2.713, 6.257, 15.23], [1.883, 6.745, 12.722], [8.689, 1.768, 12.508], [7.653, 6.018, 17.77], [5.826, 9.64, 16.871], [6.163, 2.766, 17.082]]}, "run_times": ["melt and quench of 2 cells with the learned potential PET-MAD, 64 runs (159 atoms): 2,486 to 4,878 s each on 4 vCPUs (AMD EPYC, Intel Xeon).", "r²SCAN relaxation, 127 runs (159 atoms): 87 to 1,360 s each on 16 vCPUs (AMD EPYC, Intel Xeon).", "HSE06 single point, 4 runs (159 atoms): 569 to 758 s each on 16 vCPUs (Intel Xeon)."]}